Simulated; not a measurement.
{"series": "A molecule breaks one of a surface atom's bonds (the etchant: HF; the surface: β-Si₃N₄(0001) with 6.0 NH₂ and 6.0 NH per nm²; the site: 1; the bond: to NH₂; the atom's end groups: (NH₂); the atom's bonds to the solid: 3)", "what_changes": "the proton's relay", "about": "These values are gathered from the members' own records, and the series may have further members that aren't given here. A pair of members is compared in the methods that have both. The methods disagree on it if two put it in opposite orders, each by more than any stated margin, and it's otherwise too close to tell if one is within that margin. Signs are counted likewise. A percentage is null where the mean size is within the margin. Agreement between methods doesn't show that they're right.", "quantities": [{"quantity": "the barrier from the lowest earlier minimum on the surface to the saddle, in eV", "methods_and_checks": [{"for": ["HF", "H₂O", "MeOH", "a group of the surface", "none"], "about": "Plane-wave PAW DFT on slabs in the DFT code, with no zero-point terms. A learned potential proposed the structures, r²SCAN+rVV10 converged them, and any other method is a single point on those. Where 17 saddles from the same search were set against experiments, mostly for small molecules on silicon and metals, r²SCAN+rVV10's energy from the gas was off by 0.38 eV on average (70% of their mean size), and too low in 16. Against seven measured activation energies of eliminations from silanes, halodisilanes and germanes in the gas, r²SCAN+rVV10 with zero-point terms was off by 0.18 eV on average (8%), and missed our mark on the changes between like reactions (0.28 eV off, or about 100% of their mean size). On those molecules ωB97M-V (7%) and CCSD(T) (5%) met our marks. The highest step of one atom's removal didn't predict the measured activation energies of eight whole etches of Si and SiO₂, and missed our mark. Three of those, all by halogens or their atoms, had a stage for which no path to a stable product was found, and the other five were off by 0.8 eV on average (about 80%). RPBE has no dispersion term, so can put a state that dispersion binds, as it does a large adsorbed molecule, far too high. The methods' agreement is therefore also counted without it. A value “on a cluster” is a hybrid's on the slab, corrected to the named method on a cluster that is cut from it, and so isn't independent of that hybrid's."}, {"for": ["NH₃"], "about": "Plane-wave PAW DFT on slabs in the DFT code, with no zero-point terms. A learned potential proposed the structures, r²SCAN+rVV10 converged them, and any other method is a single point on those. Where 17 saddles from the same search were set against experiments, mostly for small molecules on silicon and metals, r²SCAN+rVV10's energy from the gas was off by 0.38 eV on average (70% of their mean size), and too low in 16. Against seven measured activation energies of eliminations from silanes, halodisilanes and germanes in the gas, r²SCAN+rVV10 with zero-point terms was off by 0.18 eV on average (8%), and missed our mark on the changes between like reactions (0.28 eV off, or about 100% of their mean size). On those molecules ωB97M-V (7%) and CCSD(T) (5%) met our marks. The highest step of one atom's removal didn't predict the measured activation energies of eight whole etches of Si and SiO₂, and missed our mark. Three of those, all by halogens or their atoms, had a stage for which no path to a stable product was found, and the other five were off by 0.8 eV on average (about 80%). RPBE has no dispersion term, so can put a state that dispersion binds, as it does a large adsorbed molecule, far too high. The methods' agreement is therefore also counted without it."}], "members": [{"member": "HF", "note": "Its own record lists a doubt. Its path starts with one bond already parted, for which no saddle was located. In its adsorbed state a proton is shared or has passed to a base.", "r²SCAN+rVV10": 1.15, "CCSD(T) on a cluster": 1.15, "HSE06-D3(BJ)": 1.21, "rev-vdW-DF2": 1.17, "RPBE": 1.33, "ωB97M-V": 1.12}, {"member": "H₂O", "note": "Its own record lists a doubt.", "r²SCAN+rVV10": 1.19, "CCSD(T) on a cluster": 1.14, "HSE06-D3(BJ)": 1.31, "rev-vdW-DF2": 1.21, "RPBE": 1.27, "ωB97M-V": 1.08}, {"member": "MeOH", "note": "Its own record lists a doubt. In its adsorbed complex a proton is shared or has passed to a base.", "r²SCAN+rVV10": 1.13, "CCSD(T) on a cluster": 1.05, "HSE06-D3(BJ)": 1.27, "rev-vdW-DF2": 1.2, "RPBE": 1.37, "ωB97M-V": 1.01}, {"member": "NH₃", "note": "No path was found."}, {"member": "a group of the surface", "note": "Only a later part of the step has a saddle."}, {"member": "none", "note": "Its own record lists a doubt.", "r²SCAN+rVV10": 0.98, "CCSD(T) on a cluster": 0.96, "HSE06-D3(BJ)": 1.12, "rev-vdW-DF2": 1.05, "RPBE": 1.23, "ωB97M-V": 0.92}], "agreement": {"margin": 0.03, "all methods but CCSD(T) on a cluster and RPBE": {"on_each_member's_sign": {"agree": 4, "disagree": 0}, "on_each_pair's_order": {"agree": 3, "disagree": 2, "too_close_to_tell": 1}}, "all methods": {"on_each_member's_sign": {"agree": 4, "disagree": 0}, "on_each_pair's_order": {"agree": 3, "disagree": 3}}, "HSE06-D3(BJ) against r²SCAN+rVV10": {"on_each_member's_sign": {"agree": 4, "disagree": 0}, "on_each_pair's_order": {"agree": 5, "disagree": 0, "too_close_to_tell": 1}, "mean_difference": 0.115, "mean_absolute_difference_as_percent_of_the_mean_size": 10.3, "mean_absolute_difference_in_changes_between_members_as_percent_of_their_mean_size": 40.0}, "rev-vdW-DF2 against r²SCAN+rVV10": {"on_each_member's_sign": {"agree": 4, "disagree": 0}, "on_each_pair's_order": {"agree": 4, "disagree": 0, "too_close_to_tell": 2}, "mean_difference": 0.045, "mean_absolute_difference_as_percent_of_the_mean_size": 4.0, "mean_absolute_difference_in_changes_between_members_as_percent_of_their_mean_size": 30.8}, "ωB97M-V against r²SCAN+rVV10": {"on_each_member's_sign": {"agree": 4, "disagree": 0}, "on_each_pair's_order": {"agree": 4, "disagree": 1, "too_close_to_tell": 1}, "mean_difference": -0.08, "mean_absolute_difference_as_percent_of_the_mean_size": 7.2, "mean_absolute_difference_in_changes_between_members_as_percent_of_their_mean_size": 49.2}, "CCSD(T) on a cluster against r²SCAN+rVV10": {"on_each_member's_sign": {"agree": 4, "disagree": 0}, "on_each_pair's_order": {"agree": 4, "disagree": 0, "too_close_to_tell": 2}, "mean_difference": -0.0375, "mean_absolute_difference_as_percent_of_the_mean_size": 3.4, "mean_absolute_difference_in_changes_between_members_as_percent_of_their_mean_size": 41.5}, "RPBE against r²SCAN+rVV10": {"on_each_member's_sign": {"agree": 4, "disagree": 0}, "on_each_pair's_order": {"agree": 3, "disagree": 2, "too_close_to_tell": 1}, "mean_difference": 0.188, "mean_absolute_difference_as_percent_of_the_mean_size": 16.9, "mean_absolute_difference_in_changes_between_members_as_percent_of_their_mean_size": 87.7}}}, {"quantity": "the largest rise on the whole way from the reactants to the products, any desorption included, in eV", "methods_and_checks": [{"for": ["HF", "H₂O", "MeOH", "a group of the surface", "none"], "about": "Plane-wave PAW DFT on slabs in the DFT code, with no zero-point terms. A learned potential proposed the structures, r²SCAN+rVV10 converged them, and any other method is a single point on those. Where 17 saddles from the same search were set against experiments, mostly for small molecules on silicon and metals, r²SCAN+rVV10's energy from the gas was off by 0.38 eV on average (70% of their mean size), and too low in 16. Against seven measured activation energies of eliminations from silanes, halodisilanes and germanes in the gas, r²SCAN+rVV10 with zero-point terms was off by 0.18 eV on average (8%), and missed our mark on the changes between like reactions (0.28 eV off, or about 100% of their mean size). On those molecules ωB97M-V (7%) and CCSD(T) (5%) met our marks. The highest step of one atom's removal didn't predict the measured activation energies of eight whole etches of Si and SiO₂, and missed our mark. Three of those, all by halogens or their atoms, had a stage for which no path to a stable product was found, and the other five were off by 0.8 eV on average (about 80%). RPBE has no dispersion term, so can put a state that dispersion binds, as it does a large adsorbed molecule, far too high. The methods' agreement is therefore also counted without it. A value “on a cluster” is a hybrid's on the slab, corrected to the named method on a cluster that is cut from it, and so isn't independent of that hybrid's."}, {"for": ["NH₃"], "about": "Plane-wave PAW DFT on slabs in the DFT code, with no zero-point terms. A learned potential proposed the structures, r²SCAN+rVV10 converged them, and any other method is a single point on those. Where 17 saddles from the same search were set against experiments, mostly for small molecules on silicon and metals, r²SCAN+rVV10's energy from the gas was off by 0.38 eV on average (70% of their mean size), and too low in 16. Against seven measured activation energies of eliminations from silanes, halodisilanes and germanes in the gas, r²SCAN+rVV10 with zero-point terms was off by 0.18 eV on average (8%), and missed our mark on the changes between like reactions (0.28 eV off, or about 100% of their mean size). On those molecules ωB97M-V (7%) and CCSD(T) (5%) met our marks. The highest step of one atom's removal didn't predict the measured activation energies of eight whole etches of Si and SiO₂, and missed our mark. Three of those, all by halogens or their atoms, had a stage for which no path to a stable product was found, and the other five were off by 0.8 eV on average (about 80%). RPBE has no dispersion term, so can put a state that dispersion binds, as it does a large adsorbed molecule, far too high. The methods' agreement is therefore also counted without it."}], "members": [{"member": "HF", "note": "Its own record lists a doubt. Its path starts with one bond already parted, for which no saddle was located. In its adsorbed state a proton is shared or has passed to a base.", "r²SCAN+rVV10": 1.15, "CCSD(T) on a cluster": 1.15, "HSE06-D3(BJ)": 1.21, "rev-vdW-DF2": 1.17, "RPBE": 1.33, "ωB97M-V": 1.12}, {"member": "H₂O", "note": "Its own record lists a doubt.", "r²SCAN+rVV10": 1.19, "CCSD(T) on a cluster": 1.14, "HSE06-D3(BJ)": 1.31, "rev-vdW-DF2": 1.21, "RPBE": 1.27, "ωB97M-V": 1.08}, {"member": "MeOH", "note": "Its own record lists a doubt. In its adsorbed complex a proton is shared or has passed to a base.", "r²SCAN+rVV10": 1.13, "CCSD(T) on a cluster": 1.05, "HSE06-D3(BJ)": 1.27, "rev-vdW-DF2": 1.2, "RPBE": 1.37, "ωB97M-V": 1.01}, {"member": "NH₃", "note": "No path was found."}, {"member": "a group of the surface", "note": "Only a later part of the step has a saddle."}, {"member": "none", "note": "Its own record lists a doubt.", "r²SCAN+rVV10": 0.98, "CCSD(T) on a cluster": 0.96, "HSE06-D3(BJ)": 1.12, "rev-vdW-DF2": 1.05, "RPBE": 1.23, "ωB97M-V": 0.92}], "agreement": {"margin": 0.03, "all methods but CCSD(T) on a cluster and RPBE": {"on_each_member's_sign": {"agree": 4, "disagree": 0}, "on_each_pair's_order": {"agree": 3, "disagree": 2, "too_close_to_tell": 1}}, "all methods": {"on_each_member's_sign": {"agree": 4, "disagree": 0}, "on_each_pair's_order": {"agree": 3, "disagree": 3}}, "HSE06-D3(BJ) against r²SCAN+rVV10": {"on_each_member's_sign": {"agree": 4, "disagree": 0}, "on_each_pair's_order": {"agree": 5, "disagree": 0, "too_close_to_tell": 1}, "mean_difference": 0.115, "mean_absolute_difference_as_percent_of_the_mean_size": 10.3, "mean_absolute_difference_in_changes_between_members_as_percent_of_their_mean_size": 40.0}, "rev-vdW-DF2 against r²SCAN+rVV10": {"on_each_member's_sign": {"agree": 4, "disagree": 0}, "on_each_pair's_order": {"agree": 4, "disagree": 0, "too_close_to_tell": 2}, "mean_difference": 0.045, "mean_absolute_difference_as_percent_of_the_mean_size": 4.0, "mean_absolute_difference_in_changes_between_members_as_percent_of_their_mean_size": 30.8}, "ωB97M-V against r²SCAN+rVV10": {"on_each_member's_sign": {"agree": 4, "disagree": 0}, "on_each_pair's_order": {"agree": 4, "disagree": 1, "too_close_to_tell": 1}, "mean_difference": -0.08, "mean_absolute_difference_as_percent_of_the_mean_size": 7.2, "mean_absolute_difference_in_changes_between_members_as_percent_of_their_mean_size": 49.2}, "CCSD(T) on a cluster against r²SCAN+rVV10": {"on_each_member's_sign": {"agree": 4, "disagree": 0}, "on_each_pair's_order": {"agree": 4, "disagree": 0, "too_close_to_tell": 2}, "mean_difference": -0.0375, "mean_absolute_difference_as_percent_of_the_mean_size": 3.4, "mean_absolute_difference_in_changes_between_members_as_percent_of_their_mean_size": 41.5}, "RPBE against r²SCAN+rVV10": {"on_each_member's_sign": {"agree": 4, "disagree": 0}, "on_each_pair's_order": {"agree": 3, "disagree": 2, "too_close_to_tell": 1}, "mean_difference": 0.188, "mean_absolute_difference_as_percent_of_the_mean_size": 16.9, "mean_absolute_difference_in_changes_between_members_as_percent_of_their_mean_size": 87.7}}}, {"quantity": "the saddle's energy from the gas, in eV", "methods_and_checks": [{"for": ["HF", "H₂O", "MeOH", "a group of the surface", "none"], "about": "Plane-wave PAW DFT on slabs in the DFT code, with no zero-point terms. A learned potential proposed the structures, r²SCAN+rVV10 converged them, and any other method is a single point on those. Where 17 saddles from the same search were set against experiments, mostly for small molecules on silicon and metals, r²SCAN+rVV10's energy from the gas was off by 0.38 eV on average (70% of their mean size), and too low in 16. Against seven measured activation energies of eliminations from silanes, halodisilanes and germanes in the gas, r²SCAN+rVV10 with zero-point terms was off by 0.18 eV on average (8%), and missed our mark on the changes between like reactions (0.28 eV off, or about 100% of their mean size). On those molecules ωB97M-V (7%) and CCSD(T) (5%) met our marks. The highest step of one atom's removal didn't predict the measured activation energies of eight whole etches of Si and SiO₂, and missed our mark. Three of those, all by halogens or their atoms, had a stage for which no path to a stable product was found, and the other five were off by 0.8 eV on average (about 80%). RPBE has no dispersion term, so can put a state that dispersion binds, as it does a large adsorbed molecule, far too high. The methods' agreement is therefore also counted without it. A value “on a cluster” is a hybrid's on the slab, corrected to the named method on a cluster that is cut from it, and so isn't independent of that hybrid's."}, {"for": ["NH₃"], "about": "Plane-wave PAW DFT on slabs in the DFT code, with no zero-point terms. A learned potential proposed the structures, r²SCAN+rVV10 converged them, and any other method is a single point on those. Where 17 saddles from the same search were set against experiments, mostly for small molecules on silicon and metals, r²SCAN+rVV10's energy from the gas was off by 0.38 eV on average (70% of their mean size), and too low in 16. Against seven measured activation energies of eliminations from silanes, halodisilanes and germanes in the gas, r²SCAN+rVV10 with zero-point terms was off by 0.18 eV on average (8%), and missed our mark on the changes between like reactions (0.28 eV off, or about 100% of their mean size). On those molecules ωB97M-V (7%) and CCSD(T) (5%) met our marks. The highest step of one atom's removal didn't predict the measured activation energies of eight whole etches of Si and SiO₂, and missed our mark. Three of those, all by halogens or their atoms, had a stage for which no path to a stable product was found, and the other five were off by 0.8 eV on average (about 80%). RPBE has no dispersion term, so can put a state that dispersion binds, as it does a large adsorbed molecule, far too high. The methods' agreement is therefore also counted without it."}], "members": [{"member": "HF", "note": "Its own record lists a doubt. Its path starts with one bond already parted, for which no saddle was located. In its adsorbed state a proton is shared or has passed to a base.", "r²SCAN+rVV10": -0.52, "CCSD(T) on a cluster": -0.15, "HSE06-D3(BJ)": -0.32, "rev-vdW-DF2": -0.4, "RPBE": 0.34, "ωB97M-V": -0.3}, {"member": "H₂O", "note": "Its own record lists a doubt.", "r²SCAN+rVV10": -0.32, "CCSD(T) on a cluster": -0.14, "HSE06-D3(BJ)": -0.07, "rev-vdW-DF2": -0.14, "RPBE": 0.59, "ωB97M-V": -0.23}, {"member": "MeOH", "note": "Its own record lists a doubt. In its adsorbed complex a proton is shared or has passed to a base.", "r²SCAN+rVV10": -0.36, "CCSD(T) on a cluster": -0.19, "HSE06-D3(BJ)": -0.11, "rev-vdW-DF2": -0.18, "RPBE": 0.66, "ωB97M-V": -0.28}, {"member": "NH₃", "note": "No path was found."}, {"member": "a group of the surface", "note": "Only a later part of the step has a saddle."}, {"member": "none", "note": "Its own record lists a doubt.", "r²SCAN+rVV10": 0.19, "CCSD(T) on a cluster": 0.33, "HSE06-D3(BJ)": 0.4, "rev-vdW-DF2": 0.32, "RPBE": 0.74, "ωB97M-V": 0.24}], "agreement": {"margin": 0.03, "all methods but CCSD(T) on a cluster and RPBE": {"on_each_member's_sign": {"agree": 4, "disagree": 0}, "on_each_pair's_order": {"agree": 5, "disagree": 0, "too_close_to_tell": 1}}, "all methods": {"on_each_member's_sign": {"agree": 1, "disagree": 3}, "on_each_pair's_order": {"agree": 3, "disagree": 2, "too_close_to_tell": 1}}, "HSE06-D3(BJ) against r²SCAN+rVV10": {"on_each_member's_sign": {"agree": 4, "disagree": 0}, "on_each_pair's_order": {"agree": 6, "disagree": 0}, "mean_difference": 0.228, "mean_absolute_difference_as_percent_of_the_mean_size": 65.5, "mean_absolute_difference_in_changes_between_members_as_percent_of_their_mean_size": 8.8}, "rev-vdW-DF2 against r²SCAN+rVV10": {"on_each_member's_sign": {"agree": 4, "disagree": 0}, "on_each_pair's_order": {"agree": 6, "disagree": 0}, "mean_difference": 0.152, "mean_absolute_difference_as_percent_of_the_mean_size": 43.9, "mean_absolute_difference_in_changes_between_members_as_percent_of_their_mean_size": 10.6}, "ωB97M-V against r²SCAN+rVV10": {"on_each_member's_sign": {"agree": 4, "disagree": 0}, "on_each_pair's_order": {"agree": 5, "disagree": 0, "too_close_to_tell": 1}, "mean_difference": 0.11, "mean_absolute_difference_as_percent_of_the_mean_size": 31.7, "mean_absolute_difference_in_changes_between_members_as_percent_of_their_mean_size": 24.0}, "CCSD(T) on a cluster against r²SCAN+rVV10": {"on_each_member's_sign": {"agree": 4, "disagree": 0}, "on_each_pair's_order": {"agree": 4, "disagree": 1, "too_close_to_tell": 1}, "mean_difference": 0.215, "mean_absolute_difference_as_percent_of_the_mean_size": 61.9, "mean_absolute_difference_in_changes_between_members_as_percent_of_their_mean_size": 32.3}, "RPBE against r²SCAN+rVV10": {"on_each_member's_sign": {"agree": 1, "disagree": 3}, "on_each_pair's_order": {"agree": 5, "disagree": 1}, "mean_difference": 0.835, "mean_absolute_difference_as_percent_of_the_mean_size": 240.3, "mean_absolute_difference_in_changes_between_members_as_percent_of_their_mean_size": 67.3}}}, {"quantity": "the adsorption energy, in eV", "methods_and_checks": [{"for": ["HF", "H₂O", "MeOH", "a group of the surface", "none"], "about": "Plane-wave PAW DFT on slabs in the DFT code, with no zero-point terms. A learned potential proposed the structures, r²SCAN+rVV10 converged them, and any other method is a single point on those. Where 17 saddles from the same search were set against experiments, mostly for small molecules on silicon and metals, r²SCAN+rVV10's energy from the gas was off by 0.38 eV on average (70% of their mean size), and too low in 16. Against seven measured activation energies of eliminations from silanes, halodisilanes and germanes in the gas, r²SCAN+rVV10 with zero-point terms was off by 0.18 eV on average (8%), and missed our mark on the changes between like reactions (0.28 eV off, or about 100% of their mean size). On those molecules ωB97M-V (7%) and CCSD(T) (5%) met our marks. The highest step of one atom's removal didn't predict the measured activation energies of eight whole etches of Si and SiO₂, and missed our mark. Three of those, all by halogens or their atoms, had a stage for which no path to a stable product was found, and the other five were off by 0.8 eV on average (about 80%). RPBE has no dispersion term, so can put a state that dispersion binds, as it does a large adsorbed molecule, far too high. The methods' agreement is therefore also counted without it. A value “on a cluster” is a hybrid's on the slab, corrected to the named method on a cluster that is cut from it, and so isn't independent of that hybrid's."}, {"for": ["NH₃"], "about": "Plane-wave PAW DFT on slabs in the DFT code, with no zero-point terms. A learned potential proposed the structures, r²SCAN+rVV10 converged them, and any other method is a single point on those. Where 17 saddles from the same search were set against experiments, mostly for small molecules on silicon and metals, r²SCAN+rVV10's energy from the gas was off by 0.38 eV on average (70% of their mean size), and too low in 16. Against seven measured activation energies of eliminations from silanes, halodisilanes and germanes in the gas, r²SCAN+rVV10 with zero-point terms was off by 0.18 eV on average (8%), and missed our mark on the changes between like reactions (0.28 eV off, or about 100% of their mean size). On those molecules ωB97M-V (7%) and CCSD(T) (5%) met our marks. The highest step of one atom's removal didn't predict the measured activation energies of eight whole etches of Si and SiO₂, and missed our mark. Three of those, all by halogens or their atoms, had a stage for which no path to a stable product was found, and the other five were off by 0.8 eV on average (about 80%). RPBE has no dispersion term, so can put a state that dispersion binds, as it does a large adsorbed molecule, far too high. The methods' agreement is therefore also counted without it."}], "members": [{"member": "HF", "note": "Its own record lists a doubt. Its path starts with one bond already parted, for which no saddle was located. In its adsorbed state a proton is shared or has passed to a base.", "r²SCAN+rVV10": -1.68, "CCSD(T) on a cluster": -1.3, "HSE06-D3(BJ)": -1.53, "rev-vdW-DF2": -1.58, "RPBE": -0.99, "ωB97M-V": -1.42}, {"member": "H₂O", "note": "Its own record lists a doubt.", "r²SCAN+rVV10": -1.5, "CCSD(T) on a cluster": -1.28, "HSE06-D3(BJ)": -1.37, "rev-vdW-DF2": -1.36, "RPBE": -0.67, "ωB97M-V": -1.31}, {"member": "MeOH", "note": "Its own record lists a doubt. In its adsorbed complex a proton is shared or has passed to a base.", "r²SCAN+rVV10": -1.49, "CCSD(T) on a cluster": -1.24, "HSE06-D3(BJ)": -1.38, "rev-vdW-DF2": -1.38, "RPBE": -0.71, "ωB97M-V": -1.29}, {"member": "NH₃", "note": "Its own record lists a doubt.", "r²SCAN+rVV10": -1.23, "HSE06-D3(BJ)": -1.17, "rev-vdW-DF2": -1.16, "RPBE": -0.66, "ωB97M-V": -1.07}, {"member": "a group of the surface", "note": "Its own record lists a doubt. Its path starts with one bond already parted, for which no saddle was located.", "r²SCAN+rVV10": -0.8, "CCSD(T) on a cluster": -0.64, "HSE06-D3(BJ)": -0.72, "rev-vdW-DF2": -0.73, "RPBE": -0.5, "ωB97M-V": -0.68}, {"member": "none", "note": "Its own record lists a doubt.", "r²SCAN+rVV10": -0.8, "CCSD(T) on a cluster": -0.63, "HSE06-D3(BJ)": -0.72, "rev-vdW-DF2": -0.73, "RPBE": -0.5, "ωB97M-V": -0.67}], "agreement": {"margin": 0.03, "all methods but CCSD(T) on a cluster and RPBE": {"on_each_member's_sign": {"agree": 6, "disagree": 0}, "on_each_pair's_order": {"agree": 13, "disagree": 0, "too_close_to_tell": 2}}, "all methods": {"on_each_member's_sign": {"agree": 6, "disagree": 0}, "on_each_pair's_order": {"agree": 11, "disagree": 1, "too_close_to_tell": 3}}, "HSE06-D3(BJ) against r²SCAN+rVV10": {"on_each_member's_sign": {"agree": 6, "disagree": 0}, "on_each_pair's_order": {"agree": 13, "disagree": 0, "too_close_to_tell": 2}, "mean_difference": 0.102, "mean_absolute_difference_as_percent_of_the_mean_size": 8.1, "mean_absolute_difference_in_changes_between_members_as_percent_of_their_mean_size": 9.3}, "rev-vdW-DF2 against r²SCAN+rVV10": {"on_each_member's_sign": {"agree": 6, "disagree": 0}, "on_each_pair's_order": {"agree": 13, "disagree": 0, "too_close_to_tell": 2}, "mean_difference": 0.0933, "mean_absolute_difference_as_percent_of_the_mean_size": 7.5, "mean_absolute_difference_in_changes_between_members_as_percent_of_their_mean_size": 7.4}, "ωB97M-V against r²SCAN+rVV10": {"on_each_member's_sign": {"agree": 6, "disagree": 0}, "on_each_pair's_order": {"agree": 13, "disagree": 0, "too_close_to_tell": 2}, "mean_difference": 0.177, "mean_absolute_difference_as_percent_of_the_mean_size": 14.1, "mean_absolute_difference_in_changes_between_members_as_percent_of_their_mean_size": 13.9}, "RPBE against r²SCAN+rVV10": {"on_each_member's_sign": {"agree": 6, "disagree": 0}, "on_each_pair's_order": {"agree": 12, "disagree": 0, "too_close_to_tell": 3}, "mean_difference": 0.578, "mean_absolute_difference_as_percent_of_the_mean_size": 46.3, "mean_absolute_difference_in_changes_between_members_as_percent_of_their_mean_size": 62.3}, "CCSD(T) on a cluster against r²SCAN+rVV10": {"on_each_member's_sign": {"agree": 5, "disagree": 0}, "on_each_pair's_order": {"agree": 7, "disagree": 0, "too_close_to_tell": 3}, "mean_difference": 0.236, "mean_absolute_difference_as_percent_of_the_mean_size": 18.8, "mean_absolute_difference_in_changes_between_members_as_percent_of_their_mean_size": 21.1}}}, {"quantity": "the reaction energy, in eV", "methods_and_checks": [{"for": ["HF", "H₂O", "MeOH", "a group of the surface", "none"], "about": "Plane-wave PAW DFT on slabs in the DFT code, with no zero-point terms. A learned potential proposed the structures, r²SCAN+rVV10 converged them, and any other method is a single point on those. Where 17 saddles from the same search were set against experiments, mostly for small molecules on silicon and metals, r²SCAN+rVV10's energy from the gas was off by 0.38 eV on average (70% of their mean size), and too low in 16. Against seven measured activation energies of eliminations from silanes, halodisilanes and germanes in the gas, r²SCAN+rVV10 with zero-point terms was off by 0.18 eV on average (8%), and missed our mark on the changes between like reactions (0.28 eV off, or about 100% of their mean size). On those molecules ωB97M-V (7%) and CCSD(T) (5%) met our marks. The highest step of one atom's removal didn't predict the measured activation energies of eight whole etches of Si and SiO₂, and missed our mark. Three of those, all by halogens or their atoms, had a stage for which no path to a stable product was found, and the other five were off by 0.8 eV on average (about 80%). RPBE has no dispersion term, so can put a state that dispersion binds, as it does a large adsorbed molecule, far too high. The methods' agreement is therefore also counted without it. A value “on a cluster” is a hybrid's on the slab, corrected to the named method on a cluster that is cut from it, and so isn't independent of that hybrid's. A relay comes back unchanged, so it can't change this energy. Any differences here only show which forms of the surface and the product each case's search found."}, {"for": ["NH₃"], "about": "Plane-wave PAW DFT on slabs in the DFT code, with no zero-point terms. A learned potential proposed the structures, r²SCAN+rVV10 converged them, and any other method is a single point on those. Where 17 saddles from the same search were set against experiments, mostly for small molecules on silicon and metals, r²SCAN+rVV10's energy from the gas was off by 0.38 eV on average (70% of their mean size), and too low in 16. Against seven measured activation energies of eliminations from silanes, halodisilanes and germanes in the gas, r²SCAN+rVV10 with zero-point terms was off by 0.18 eV on average (8%), and missed our mark on the changes between like reactions (0.28 eV off, or about 100% of their mean size). On those molecules ωB97M-V (7%) and CCSD(T) (5%) met our marks. The highest step of one atom's removal didn't predict the measured activation energies of eight whole etches of Si and SiO₂, and missed our mark. Three of those, all by halogens or their atoms, had a stage for which no path to a stable product was found, and the other five were off by 0.8 eV on average (about 80%). RPBE has no dispersion term, so can put a state that dispersion binds, as it does a large adsorbed molecule, far too high. The methods' agreement is therefore also counted without it. A relay comes back unchanged, so it can't change this energy. Any differences here only show which forms of the surface and the product each case's search found."}], "members": [{"member": "HF", "note": "Its own record lists a doubt. In its adsorbed state a proton is shared or has passed to a base.", "r²SCAN+rVV10": -1.04, "CCSD(T) on a cluster": -0.99, "HSE06-D3(BJ)": -0.89, "rev-vdW-DF2": -0.94, "RPBE": -1.14, "ωB97M-V": -0.99}, {"member": "H₂O", "note": "Its own record lists a doubt.", "r²SCAN+rVV10": -1.04, "CCSD(T) on a cluster": -0.99, "HSE06-D3(BJ)": -0.89, "rev-vdW-DF2": -0.95, "RPBE": -1.14, "ωB97M-V": -0.99}, {"member": "MeOH", "note": "Its own record lists a doubt. In its adsorbed complex a proton is shared or has passed to a base.", "r²SCAN+rVV10": -1.04, "CCSD(T) on a cluster": -0.99, "HSE06-D3(BJ)": -0.89, "rev-vdW-DF2": -0.95, "RPBE": -1.14, "ωB97M-V": -0.99}, {"member": "NH₃", "note": "Its own record lists a doubt.", "r²SCAN+rVV10": -1.04, "HSE06-D3(BJ)": -0.9, "rev-vdW-DF2": -0.95, "RPBE": -1.14, "ωB97M-V": -0.99}, {"member": "a group of the surface", "note": "Its own record lists a doubt.", "r²SCAN+rVV10": -1.02, "CCSD(T) on a cluster": -0.96, "HSE06-D3(BJ)": -0.87, "rev-vdW-DF2": -0.92, "RPBE": -1.13, "ωB97M-V": -0.97}, {"member": "none", "note": "Its own record lists a doubt.", "r²SCAN+rVV10": -1.04, "CCSD(T) on a cluster": -0.99, "HSE06-D3(BJ)": -0.89, "rev-vdW-DF2": -0.94, "RPBE": -1.14, "ωB97M-V": -0.99}], "agreement": {"margin": 0.03, "all methods but CCSD(T) on a cluster and RPBE": {"on_each_member's_sign": {"agree": 6, "disagree": 0}, "on_each_pair's_order": {"agree": 0, "disagree": 0, "too_close_to_tell": 15}}, "all methods": {"on_each_member's_sign": {"agree": 6, "disagree": 0}, "on_each_pair's_order": {"agree": 0, "disagree": 0, "too_close_to_tell": 15}}, "HSE06-D3(BJ) against r²SCAN+rVV10": {"on_each_member's_sign": {"agree": 6, "disagree": 0}, "on_each_pair's_order": {"agree": 0, "disagree": 0, "too_close_to_tell": 15}, "mean_difference": 0.148, "mean_absolute_difference_as_percent_of_the_mean_size": 14.3, "mean_absolute_difference_in_changes_between_members_as_percent_of_their_mean_size": null}, "rev-vdW-DF2 against r²SCAN+rVV10": {"on_each_member's_sign": {"agree": 6, "disagree": 0}, "on_each_pair's_order": {"agree": 0, "disagree": 0, "too_close_to_tell": 15}, "mean_difference": 0.095, "mean_absolute_difference_as_percent_of_the_mean_size": 9.2, "mean_absolute_difference_in_changes_between_members_as_percent_of_their_mean_size": null}, "ωB97M-V against r²SCAN+rVV10": {"on_each_member's_sign": {"agree": 6, "disagree": 0}, "on_each_pair's_order": {"agree": 0, "disagree": 0, "too_close_to_tell": 15}, "mean_difference": 0.05, "mean_absolute_difference_as_percent_of_the_mean_size": 4.8, "mean_absolute_difference_in_changes_between_members_as_percent_of_their_mean_size": null}, "RPBE against r²SCAN+rVV10": {"on_each_member's_sign": {"agree": 6, "disagree": 0}, "on_each_pair's_order": {"agree": 0, "disagree": 0, "too_close_to_tell": 15}, "mean_difference": -0.102, "mean_absolute_difference_as_percent_of_the_mean_size": 9.8, "mean_absolute_difference_in_changes_between_members_as_percent_of_their_mean_size": null}, "CCSD(T) on a cluster against r²SCAN+rVV10": {"on_each_member's_sign": {"agree": 5, "disagree": 0}, "on_each_pair's_order": {"agree": 0, "disagree": 0, "too_close_to_tell": 10}, "mean_difference": 0.052, "mean_absolute_difference_as_percent_of_the_mean_size": 5.0, "mean_absolute_difference_in_changes_between_members_as_percent_of_their_mean_size": null}}}]}